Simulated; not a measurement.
{"material": "amorphous Hf₅₇Al₃₈Ti₅ oxide", "family": "amorphous high-κ oxides", "design": {"base": "Hf", "second": "Al", "second_percent": 38, "third": "Ti", "third_percent": 5, "fourth": null, "fourth_percent": 0, "nitrogen": 0}, "nominal_atomic_percent": {"Al": 13.52, "Hf": 20.28, "O": 64.41, "Ti": 1.78}, "method": "One cell of this glass, which learned potentials quenched from the melt and DFT then relaxed. One cell's values scatter about the glass's. Springs kept the hot anions from pairing. So fast a quench leaves more disorder than a real glass has, and the composition may really crystallise or unmix. VASP then calculated the cells in r²SCAN+rVV10 at one k-point, without spin. A cell counts as relaxed if no force is over 0.15 eV/Å. A learned potential proposes how the ions follow a strain or a field, and directions in which it slides are pinned. That can leave one cell's modulus a fifth too high. The moduli are Voigt's averages, an upper bound. Neighbours are counted within 1.32 times the cation's usual distance to its three nearest anions, and their means are over the cations. The mean bond length averages each kind of bond's median. The formation energy is from the elements' crystals and molecules, whose runs had their own cutoff and k-meshes, with no correction. The electrons' responses are plain r²SCAN's. The spectrum is of independent electrons on a finer mesh, with the empty bands raised by HSE06's shift. Tauc's line is fitted where α is 30,000 to 200,000 per cm, and no gap is given where it ends well below the cells' lowest transitions. The index is at 633 nm, from ε∞ in a finite field, with that spectrum's dispersion.", "check_against_measurements": {"summary": "Against measurements on dense films and bulk glasses of oxides and oxynitrides, this method's mean error, and its root-mean-square error in a change, were: density 1% low and 5% (45 cases); Young's modulus 18% low and 21% (29 cases); index 1% high and 3% (34 cases); dielectric constant κ 3% low and 37% (76 cases); Tauc gap 13% low and 23% (31 cases, and 1 with no value). Over amorphous materials of all sorts, they were 1% high and 2% for 50 bond lengths, and 1% high and 13% for 53 coordination numbers. No formation energy or thermal conductivity was compared.", "properties": {"density": {"bar": "met", "least_change_taken_as_resolved": "12%"}, "Young's modulus": {"bar": "missed, with an error in a change of 21% (23% among films), against a bar of 11% and 64% for predicting no change", "least_change_taken_as_resolved": "26%"}, "refractive index": {"bar": "missed, with an error in a change of 4.1% among films, against a bar of 3.5% and 19% for predicting no change", "least_change_taken_as_resolved": "7%"}, "dielectric constant κ": {"bar": "missed, with an error in a change of 37% (45% among films), against a bar of 15% and 90% for predicting no change", "least_change_taken_as_resolved": "57%"}, "Tauc gap": {"bar": "missed, with an error in a change of 23%, against a bar of 9% and 39% for predicting no change", "least_change_taken_as_resolved": "26%"}, "mean bond length": {"bar": "missed, with an error in a change of 2.7% among films, against a bar of 2% and 22% for predicting no change", "least_change_taken_as_resolved": "4%"}, "mean coordination number": {"bar": "missed, with an error in a change of 13% (15% among films), against a bar of 10% and 69% for predicting no change", "least_change_taken_as_resolved": "17%"}}}, "atoms_in_the_cell": {"Al": 14, "Hf": 21, "O": 67, "Ti": 2}, "density_g_per_cm3": 7.227, "youngs_modulus_gpa": 150.16, "mean_coordination": 5.676, "mean_bond_length_angstrom": 2.009, "formation_energy_ev_per_atom": -3.521, "static_dielectric_constant": 14.271, "refractive_index": 1.973, "tauc_gap_ev": 4.505, "bulk_modulus_gpa": 115.32, "shear_modulus_gpa": 58.52, "electronic_dielectric_constant": 3.79, "hse06_gap_between_levels_at_gamma_ev": 4.326, "failures": [], "structure_from_the_learned_potential": {"cubic_cell_side_angstrom": 10.68, "positions_angstrom": {"Al": [[6.054, 3.035, 7.714], [4.278, 3.336, 10.237], [4.3, 2.91, 2.347], [4.185, 6.938, 4.151], [6.679, 1.584, 1.001], [2.109, 4.355, 3.559], [3.415, 7.123, 7.145], [4.283, 10.525, 3.19], [2.046, 4.425, 6.343], [4.457, 9.323, 9.428], [0.342, 6.962, 7.819], [8.931, 8.208, 4.239], [6.842, 0.136, 8.861], [4.445, 0.742, 6.666]], "Hf": [[10.616, 9.77, 6.828], [10.031, 2.943, 0.437], [6.03, 8.539, 6.585], [1.701, 5.287, 0.216], [8.995, 1.63, 7.188], [1.824, 0.98, 5.122], [7.28, 10.648, 4.52], [7.206, 4.456, 10.665], [1.703, 8.168, 2.062], [6.913, 6.033, 3.028], [8.167, 5.351, 6.075], [9.927, 9.887, 10.095], [8.095, 7.407, 8.756], [10.464, 4.305, 8.357], [10.236, 0.315, 2.441], [4.877, 4.291, 5.417], [2.428, 0.453, 0.925], [7.102, 9.166, 1.184], [0.999, 7.259, 5.022], [10.004, 5.977, 2.398], [1.57, 1.679, 8.642]], "O": [[0.665, 9.668, 1.191], [9.384, 6.057, 7.754], [5.028, 10.67, 8.343], [1.347, 0.908, 3.132], [5.041, 3.214, 3.845], [9.181, 3.699, 6.779], [3.771, 0.416, 4.804], [7.907, 7.732, 2.437], [7.57, 4.29, 4.26], [9.163, 4.49, 9.95], [4.411, 7.982, 8.265], [8.771, 10.413, 6.427], [5.919, 5.361, 1.338], [4.758, 2.531, 6.656], [2.912, 6.952, 0.994], [5.975, 9.968, 2.945], [6.966, 6.146, 9.701], [3.119, 9.615, 2.218], [3.354, 5.358, 4.35], [8.725, 10.486, 1.141], [4.306, 7.818, 5.73], [8.67, 0.23, 9.031], [1.519, 3.398, 7.601], [8.444, 8.424, 10.503], [0.738, 5.624, 6.378], [0.425, 1.193, 0.414], [10.096, 8.37, 8.519], [0.439, 6.845, 0.987], [1.177, 9.734, 5.254], [10.125, 2.301, 8.787], [6.369, 0.168, 10.674], [2.715, 0.918, 7.106], [9.093, 9.997, 3.756], [3.716, 5.005, 10.429], [6.522, 4.364, 6.7], [2.559, 7.699, 3.832], [3.944, 1.217, 2.108], [8.205, 1.791, 5.074], [3.512, 5.325, 6.876], [7.173, 6.921, 6.94], [1.037, 3.575, 10.024], [2.075, 3.237, 4.962], [1.018, 5.947, 9.093], [7.979, 2.533, 0.332], [5.896, 10.529, 5.963], [7.011, 1.544, 2.773], [1.748, 7.785, 7.018], [5.403, 8.337, 0.133], [9.972, 8.02, 5.826], [8.745, 6.358, 4.286], [9.643, 2.275, 2.524], [8.317, 4.933, 1.84], [6.964, 9.061, 8.331], [7.296, 8.636, 4.964], [0.661, 10.516, 8.685], [10.618, 7.892, 3.301], [3.109, 1.988, 10.067], [5.403, 2.89, 0.936], [5.748, 3.601, 9.298], [3.042, 9.922, 10.238], [2.833, 3.845, 2.057], [0.778, 5.517, 3.752], [5.046, 7.195, 2.581], [0.223, 1.192, 6.435], [0.272, 4.392, 1.542], [7.079, 1.677, 7.895], [5.766, 6.006, 4.686]], "Ti": [[4.71, 6.687, 0.768], [8.139, 2.738, 3.559]]}}, "structure_relaxed_by_dft": {"cubic_cell_side_angstrom": 10.675, "positions_angstrom": {"Al": [[6.051, 3.037, 7.7], [4.289, 3.323, 10.22], [4.298, 2.92, 2.339], [4.196, 6.937, 4.137], [6.684, 1.581, 1.008], [2.11, 4.364, 3.552], [3.409, 7.122, 7.141], [4.285, 10.524, 3.191], [2.018, 4.421, 6.345], [4.447, 9.315, 9.43], [0.334, 6.954, 7.811], [8.927, 8.202, 4.224], [6.837, 0.135, 8.854], [4.433, 0.734, 6.675]], "Hf": [[10.595, 9.754, 6.825], [10.024, 2.939, 0.435], [6.029, 8.52, 6.578], [1.716, 5.274, 0.215], [8.99, 1.63, 7.198], [1.824, 0.968, 5.135], [7.288, 10.641, 4.543], [7.204, 4.462, 10.671], [1.721, 8.169, 2.045], [6.914, 6.041, 3.03], [8.16, 5.352, 6.065], [9.925, 9.881, 10.091], [8.084, 7.405, 8.759], [10.449, 4.31, 8.356], [10.235, 0.305, 2.441], [4.851, 4.285, 5.414], [2.43, 0.467, 0.931], [7.101, 9.172, 1.193], [1.002, 7.268, 5.015], [10.005, 5.984, 2.388], [1.546, 1.682, 8.66]], "O": [[0.652, 9.665, 1.193], [9.366, 6.056, 7.758], [5.015, 10.67, 8.352], [1.344, 0.908, 3.136], [5.052, 3.221, 3.832], [9.162, 3.695, 6.791], [3.766, 0.419, 4.805], [7.928, 7.745, 2.444], [7.592, 4.292, 4.231], [9.154, 4.493, 9.947], [4.401, 7.978, 8.266], [8.744, 10.406, 6.418], [5.9, 5.335, 1.359], [4.744, 2.529, 6.654], [2.942, 6.933, 1.002], [5.978, 9.963, 2.946], [6.933, 6.165, 9.73], [3.116, 9.622, 2.223], [3.369, 5.358, 4.319], [8.721, 10.494, 1.139], [4.301, 7.805, 5.723], [8.664, 0.223, 9.018], [1.497, 3.386, 7.592], [8.441, 8.423, 10.5], [0.716, 5.626, 6.378], [0.442, 1.198, 0.408], [10.084, 8.362, 8.508], [0.466, 6.84, 0.977], [1.179, 9.714, 5.256], [10.117, 2.299, 8.801], [6.376, 0.172, 10.67], [2.703, 0.914, 7.113], [9.091, 9.993, 3.755], [3.721, 4.99, 10.402], [6.521, 4.352, 6.674], [2.565, 7.682, 3.812], [3.944, 1.226, 2.115], [8.208, 1.789, 5.083], [3.484, 5.329, 6.853], [7.167, 6.907, 6.945], [1.039, 3.567, 10.016], [2.088, 3.243, 4.963], [1.012, 5.942, 9.088], [7.976, 2.54, 0.344], [5.887, 10.516, 5.97], [7.014, 1.532, 2.782], [1.741, 7.78, 7.013], [5.406, 8.35, 0.135], [9.959, 8.014, 5.815], [8.753, 6.355, 4.277], [9.64, 2.27, 2.518], [8.309, 4.973, 1.81], [6.952, 9.055, 8.326], [7.298, 8.625, 4.961], [0.65, 10.508, 8.681], [10.624, 7.894, 3.293], [3.107, 1.986, 10.076], [5.405, 2.878, 0.929], [5.758, 3.606, 9.286], [3.027, 9.902, 10.246], [2.829, 3.857, 2.043], [0.779, 5.517, 3.752], [5.075, 7.203, 2.579], [0.211, 1.178, 6.437], [0.267, 4.396, 1.531], [7.065, 1.67, 7.884], [5.779, 5.995, 4.698]], "Ti": [[4.734, 6.677, 0.754], [8.146, 2.726, 3.564]]}}, "run_times": ["melt and quench on the learned potential PET-MAD-S 1.6 (with VASP's single points, to correct its pressure), 6 runs (101 to 104 atoms): 6,674 to 10,040 s each on 4 vCPUs (AMD EPYC).", "r²SCAN+rVV10 relaxation in VASP, 6 runs (101 to 104 atoms): 295 to 1,325 s each on 16 vCPUs (AMD EPYC).", "r²SCAN response to a field in VASP, 4 runs (101 to 104 atoms): 1,362 to 1,843 s each on 16 vCPUs (AMD EPYC).", "r²SCAN+rVV10 force constants in VASP, 4 runs (101 to 104 atoms): 742 to 1,242 s each on 16 vCPUs (AMD EPYC, Intel Xeon).", "r²SCAN+rVV10 elastic constants in VASP, 6 runs (101 to 104 atoms): 1,082 to 2,676 s each on 16 vCPUs (AMD EPYC, Intel Xeon).", "HSE06 levels in VASP, 4 runs (101 to 104 atoms): 173 to 279 s each on 16 vCPUs (AMD EPYC).", "r²SCAN optical spectrum in VASP, 4 runs (101 to 104 atoms): 708 to 908 s each on 16 vCPUs (AMD EPYC, Intel Xeon)."]}